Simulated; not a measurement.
{"formula": "Zr6MnGe2", "space_group": "P-62m", "property": "surface energy and work function", "of": {"face": "(1 0 -1 0)", "termination": "Zr, with Ge at 0.50 Å beneath it as cut"}, "method": {"name": "r²SCAN on a slab", "program": "dft", "known_error": "In our r²SCAN tests on four faces of Fe and Ni, work functions were 0.25 to 1.0 eV too low, and Fe's mean surface energy matched measurement; other magnets' are untested."}, "notes": ["The slab was started in the crystal's magnetic order, and no other was tried at the face.", "The surface stress is rough: in our test on one face of a metal, it went from 0.8 to 1.9 N/m with the mesh and the thickness.", "The moments are sizes, for each element's outermost atoms, however deep those lie. Each is within a sphere whose radius is about 0.4 of its atom's shortest bond, so a change in that bond at the face changes the value by that alone.", "The cut breaks 21.4 Zr–Ge (2.86 to 2.94 Å) and 14.3 Zr–Zr (3.16 Å) bonds per nm², for the two new faces together.", "The slab is bare and stoichiometric. A learned potential (PET-OMat) chose its cut and starting positions, from which r²SCAN relaxed it. A reconstruction may have been missed, and no other thickness was tried.", "The remaining notes are on the crystal's structure and ground state.", "r²SCAN can give a metal moments that are too large, or that the real one lacks, and can choose the wrong order."], "values": {"surface_energy_J_per_m2": 1.72, "work_function_eV": 3.55, "tensile_surface_stress_averaged_over_directions_N_per_m": 0.8, "outer_atoms_move_out_from_slab_middle_A": {"Zr": -0.25}, "moment_within_spheres_of_topmost_atoms_μB": {"Mn": 2.7}, "their_moment_within_spheres_in_the_crystal_μB": {"Mn": 2.76}}, "structure": {"cell": {"a": 7.475, "c": 3.752}, "sites": [["Zr", "3f", 0.4103, 0, 0], ["Zr", "3g", 0.7502, 0, 0.5], ["Mn", "1a", 0, 0, 0], ["Ge", "2d", "1/3", "2/3", 0.5]], "relaxed_in": "r²SCAN", "starting_structure": "a calculated one from the Open Quantum Materials Database", "slab": {"atoms": 18, "thickness_A": 12.9, "surface_cell": {"a": 3.75, "b": 7.48, "gamma": 90.0}}}, "ground_state": {"method": "r²SCAN", "program": "dft", "energy_above_hull_meV_per_atom": 65, "magnetic_order": "ferromagnetic"}, "run_times": {"this_property": ["The learned potential PET-OMat, first guess at the structure, which DFT may not use (9 atoms): 12 s on 4 vCPUs (AMD EPYC).", "The learned potential PET-OMat, screening and relaxations of candidate slabs, 3 runs (at most 96 atoms): from 30 s (1 face) to 3.8 min (10 faces) on 16 vCPUs (AMD EPYC), summing to 5.0 min.", "r²SCAN relaxation in a fixed cell, 3 runs (spin-polarised, cell with vacuum): from 43 s (27 atoms, 25 k-points, 7 steps) to 3.3 min (18 atoms, 50 k-points, 6 steps) on 16 vCPUs, summing to 6.5 min.", "r²SCAN single point, 6 runs (spin-polarised): from 16 s (9 atoms, 1,152 k-points) to 3.6 min (27 atoms, 75 k-points, cell with vacuum) on 16 vCPUs, summing to 8.4 min.", "Together these used 5.3 vCPU-hours.", "These runs were for 3 cuts of its faces together."]}}